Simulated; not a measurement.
{"material": "RhPb₂ on GaN(0001)", "family": "contacts to nitride semiconductors", "design": {"semiconductor": "GaN", "face": "(0001)", "contact": "RhPb2"}, "name": "RhPb₂ on GaN(0001)", "semiconductor": "GaN", "semiconductor_face": "(0001)", "contact": "RhPb2", "contact_structure": "relaxed from COD 1524519", "contact_space_group": "I4/mcm", "spin": "none, so any magnetic order is left out", "terminating_element": null, "segregated_element": null, "method": "Periodic cells of alternating semiconductor and contact, each with two interfaces and its own orientation of the contact, which takes the strain. The learned potential PET-MAD chose each cell's endings and arrangement. Our DFT code then relaxed all but the semiconductor's middle in r²SCAN (PAW, 480 eV). A barrier joins r²SCAN's Fermi level to the bulk's HSE06 band edges through the electrostatic potential in that middle, with spin–orbit coupling in the valence edge. It is the named face's, and the interface energy is the mean of that face's and the opposite one's. The interface energy is against the bulk semiconductor and the strained contact, whose strain energy is the learned potential's, at the chemical potentials given, which are in the middle of any range that is left free, and against the pure element for any added atoms. That with no reservoir has each cell at the potentials that favour it least, of those that the two crystals allow. A relaxation has settled once its forces are under 0.12 eV/Å and the next step promises under 0.03 eV, or once they are under 0.35 eV/Å and two steps have gained under 0.03 eV.", "check_against_measurements": {"summary": "This method failed its comparison with measurements on such contacts. Against published electron barriers of 13 contacts on GaN and AlN, it was 1.16 eV off (root mean square), though studies of n-type and p-type layers differ by more than that among themselves. Within one study, the difference between two contacts was 1.00 eV off, which is worse than the 0.42 eV of predicting none. AlGaN₂, BN, most compounds and interface energies are unchecked. That comparison came before the search was made to favour stoichiometric faces, and a rerun of most of its cases was still worse than predicting none. The calculated gaps of GaN and AlN are 3.15 and 5.61 eV, against a measured 3.43 (Liu et al., MRS Proceedings) and 6.02 (Physical Review B 82, 075208, 2010). So these values are this method's, and aren't known to be a real contact's.", "properties": {}}, "notes": ["on this polar face the barrier is rough, as the potential's slope in the semiconductor's middle is followed in a straight line to the face", "every interface is clean and at 0 K; the search lets the outer 3 to 4 Å of each crystal mix, which for a reactive metal can take up most or all of the contact, as that may be only 11 Å thick", "the search is short and can miss the lowest arrangement, and the barriers have no image lowering or band bending", "the k-mesh is shifted to leave out the zone's centre, so states at a band's very edge aren't sampled; a negative barrier means that the Fermi level lies in the band, and its size is rough", "VASP supplied the band edges' small steps from the k-mesh to the true extrema, and the spin–orbit shift", "in choosing the cells, any more or less N than a stoichiometric face has was priced at whichever end of the semiconductor's range of chemical potentials favours it least", "the search could add or remove outer atoms, so the element that meets the contact needn't be the one that usually ends this face"], "caution": "Some of these results are doubtful; see the notes after them.", "electron_barrier_eV": 0.51, "hole_barrier_eV": 2.64, "hse06_band_gap_eV": 3.15, "interface_energy_J_per_m2": 1.59, "interface_energy_with_no_reservoir_J_per_m2": 1.63, "values_are": "means over the cells", "cells_without_a_result": 0, "barrier_standard_error_eV": 0.16, "barrier_standard_error_is": "from these cells' scatter", "chemical_potentials_against_the_elements_eV": {"Ga": -0.65, "N": -0.65, "Rh": -0.17, "Pb": -0.08}, "cells": [{"contact_face": "(101)", "contact_strains_percent": [4.2, -1.6], "area_angstrom2": 61.6, "formula": "Ga63N63Pb28Rh15", "electron_barrier_eV": 0.55, "hole_barrier_eV": 2.61, "interface_energy_J_per_m2": 1.52, "rough_electron_barrier_at_the_opposite_face_eV": 1.93, "k_mesh": [6, 2, 1], "largest_force_eV_per_angstrom": 0.115, "relaxation_settled": true, "thickest_mixed_layer_angstrom": 0.0, "contact_atoms": 43, "contact_atoms_over_3.6_angstrom_from_the_semiconductors": 30, "structure_from_the_learned_potential": {"lattice_angstrom": [[0.0, 5.523, 0.0], [-11.159, -2.761, 0.0], [-4.472, 0.289, 39.582]], "species": ["Pb", "Pb", "Rh", "Rh", "Pb", "Pb", "Pb", "Rh", "Pb", "Rh", "Pb", "Pb", "N", "N", "N", "N", "N", "N", "N", "Ga", "Ga", "Ga", "Ga", "Ga", "Ga", "Ga", "N", "N", "N", "N", "N", "N", "N", "Ga", "Ga", "Ga", "Ga", "Ga", "Ga", "Ga", "N", "N", "N", "N", "N", "N", "N", "Ga", "Ga", "Ga", "Ga", "Ga", "Ga", "Ga", "N", "N", "N", "N", "N", "N", "N", "Ga", "Ga", "Ga", "Ga", "Ga", "Ga", "Ga", "N", "N", "N", "N", "N", "N", "N", "Ga", "Ga", "Ga", "Ga", "Ga", "Ga", "Ga", "N", "N", "N", "N", "N", "N", "N", "Ga", "Ga", "Ga", "Ga", "Ga", "Ga", "Ga", "N", "N", "N", "N", "N", "N", "N", "Ga", "Ga", "Ga", "Ga", "Ga", "Ga", "Ga", "N", "N", "N", "N", "N", "N", "N", "Ga", "Ga", "Ga", "Ga", "Ga", "Ga", "Ga", "N", "N", "N", "N", "Ga", "N", "N", "N", "Ga", "Ga", "Ga", "Ga", "Ga", "Ga", "Rh", "Pb", "Pb", "Rh", "Rh", "Pb", "Pb", "Pb", "Pb", "Rh", "Rh", "Pb", "Pb", "Pb", "Pb", "Rh", "Rh", "Pb", "Pb", "Pb", "Pb", "Rh", "Rh", "Pb", "Pb", "Pb", "Pb", "Rh", "Rh", "Pb", "Pb"], "cartesian_positions_angstrom": [[-8.768, 1.621, -15.621], [-3.124, 0.524, -15.461], [-2.59, 3.34, -15.262], [-7.948, -1.025, -15.228], [-5.539, 3.071, -14.847], [-11.133, -0.818, -14.668], [-6.152, 0.268, -12.981], [-9.25, 0.304, -13.004], [-0.403, 4.889, -12.878], [-3.16, -0.203, -12.842], [-8.427, 3.071, -12.823], [-3.09, 2.598, -12.577], [-9.551, 0.043, -10.817], [-3.188, -0.018, -10.7], [-0.023, 5.488, -10.658], [-6.361, 0.012, -10.675], [-4.698, 2.73, -10.668], [-1.663, 2.734, -10.651], [-7.96, 2.811, -10.61], [-0.006, 1.851, -10.197], [-4.771, -0.954, -10.09], [-6.326, 1.87, -10.093], [-7.979, -0.85, -10.065], [-9.573, 1.835, -10.056], [-1.627, 4.569, -10.02], [-3.189, 1.764, -9.899], [-11.147, -0.913, -8.167], [-7.974, -0.898, -8.105], [-4.782, -0.923, -8.101], [-6.37, 1.852, -8.116], [-9.564, 1.841, -8.101], [-1.6, 4.596, -8.069], [-3.184, 1.815, -7.993], [0.002, 0.018, -7.492], [-7.968, 2.773, -7.49], [-6.372, 0.012, -7.48], [-1.564, 2.75, -7.459], [-9.574, 0.002, -7.475], [-4.792, 2.768, -7.45], [-3.196, -0.034, -7.418], [-9.567, 0.001, -5.513], [-6.376, 0.003, -5.515], [-7.97, 2.765, -5.522], [-3.189, -0.011, -5.476], [-4.786, 2.763, -5.496], [0.002, 0.005, -5.522], [-1.584, 2.758, -5.502], [0.006, 1.838, -4.87], [-7.97, -0.918, -4.88], [-9.564, 1.845, -4.882], [-4.79, -0.921, -4.864], [-6.381, 1.842, -4.874], [-1.584, 4.6, -4.872], [-3.186, 1.842, -4.874], [0.0, 1.841, -2.917], [-7.971, -0.92, -2.917], [-9.565, 1.841, -2.917], [-4.783, -0.92, -2.917], [-6.377, 1.841, -2.917], [-1.594, 4.602, -2.917], [-3.188, 1.841, -2.917], [-9.565, 0.0, -2.277], [-6.377, 0.0, -2.277], [-7.971, 2.761, -2.277], [-3.188, 0.0, -2.277], [-4.783, 2.761, -2.277], [0.0, 0.0, -2.277], [-1.594, 2.761, -2.277], [-9.565, 0.0, -0.32], [-6.377, 0.0, -0.32], [-7.971, 2.761, -0.32], [-3.188, 0.0, -0.32], [-4.783, 2.761, -0.32], [0.0, 0.0, -0.32], [-1.594, 2.761, -0.32], [0.0, 1.841, 0.32], [-7.971, -0.92, 0.32], [-9.565, 1.841, 0.32], [-4.783, -0.92, 0.32], [-6.377, 1.841, 0.32], [-1.594, 4.602, 0.32], [-3.188, 1.841, 0.32], [0.0, 1.841, 2.277], [-7.971, -0.92, 2.277], [-9.565, 1.841, 2.277], [-4.783, -0.92, 2.277], [-6.377, 1.841, 2.277], [-1.594, 4.602, 2.277], [-3.188, 1.841, 2.277], [-9.565, 0.0, 2.917], [-6.377, 0.0, 2.917], [-7.971, 2.761, 2.917], [-3.188, 0.0, 2.917], [-4.783, 2.761, 2.917], [0.0, 0.0, 2.917], [-1.594, 2.761, 2.917], [-9.562, 0.001, 4.889], [-6.384, 0.001, 4.878], [-7.971, 2.763, 4.895], [-3.195, -0.001, 4.884], [-4.789, 2.76, 4.873], [0.007, -0.003, 4.879], [-1.593, 2.756, 4.869], [-0.001, 1.84, 5.492], [-7.967, -0.916, 5.52], [-9.563, 1.84, 5.516], [-4.799, -0.925, 5.497], [-6.373, 1.836, 5.508], [-1.59, 4.596, 5.48], [-3.193, 1.851, 5.492], [-0.008, 1.837, 7.456], [-6.367, 1.834, 7.476], [-1.586, 4.59, 7.439], [-4.814, -0.927, 7.464], [-3.194, 1.86, 7.456], [-7.962, -0.913, 7.509], [-9.566, 1.833, 7.51], [-3.196, -0.006, 7.973], [-7.942, 2.756, 8.08], [-9.587, -0.032, 8.092], [-0.026, 0.012, 8.074], [-1.59, 2.76, 8.092], [-4.792, 2.765, 8.118], [-6.365, 0.024, 8.151], [-3.194, -0.012, 9.903], [-1.592, 2.751, 10.057], [-0.029, -0.004, 10.062], [-7.964, 2.75, 10.068], [-9.582, 1.83, 10.401], [-4.788, 2.767, 10.096], [-9.607, -0.035, 10.107], [-6.357, 0.038, 10.162], [-3.182, 1.779, 10.58], [-7.954, -0.918, 10.636], [-1.646, 4.598, 10.665], [-4.721, -0.906, 10.706], [-0.074, 1.803, 10.931], [-6.369, 1.916, 10.991], [-3.005, -0.046, 12.641], [-3.375, 2.746, 13.239], [-8.83, -1.429, 13.23], [-0.464, 1.499, 13.422], [-6.383, 2.644, 13.458], [-0.338, 4.231, 13.476], [-5.706, -0.031, 13.548], [-8.306, 1.506, 15.164], [-2.605, 0.198, 15.344], [-1.92, 2.969, 15.688], [-7.386, -1.15, 15.649], [-4.959, 2.951, 16.017], [-10.508, -1.137, 16.016], [-0.153, 4.458, 17.447], [-5.755, 0.322, 17.454], [-3.236, 4.478, 17.849], [-8.754, 0.318, 17.785], [-2.478, 1.753, 18.284], [-8.03, 3.093, 18.168], [-10.732, -0.954, 19.651], [-5.184, 3.216, 19.697], [-4.475, 0.474, 20.066], [-9.978, 1.816, 20.01], [-1.861, 4.569, 20.38], [-7.422, 0.474, 20.391], [-2.719, 1.903, 21.915], [-8.298, 3.334, 21.826], [-5.68, 1.975, 22.333], [-0.146, 0.496, 22.179], [-4.989, -0.745, 22.663], [-10.464, 0.552, 22.63]]}, "structure_relaxed_in_r2scan": {"lattice_angstrom": [[0.0, 5.523, 0.0], [-11.159, -2.761, 0.0], [-4.389, 0.225, 39.505]], "species": ["Pb", "Pb", "Rh", "Rh", "Pb", "Pb", "Pb", "Rh", "Pb", "Rh", "Pb", "Pb", "N", "N", "N", "N", "N", "N", "N", "Ga", "Ga", "Ga", "Ga", "Ga", "Ga", "Ga", "N", "N", "N", "N", "N", "N", "N", "Ga", "Ga", "Ga", "Ga", "Ga", "Ga", "Ga", "N", "N", "N", "N", "N", "N", "N", "Ga", "Ga", "Ga", "Ga", "Ga", "Ga", "Ga", "N", "N", "N", "N", "N", "N", "N", "Ga", "Ga", "Ga", "Ga", "Ga", "Ga", "Ga", "N", "N", "N", "N", "N", "N", "N", "Ga", "Ga", "Ga", "Ga", "Ga", "Ga", "Ga", "N", "N", "N", "N", "N", "N", "N", "Ga", "Ga", "Ga", "Ga", "Ga", "Ga", "Ga", "N", "N", "N", "N", "N", "N", "N", "Ga", "Ga", "Ga", "Ga", "Ga", "Ga", "Ga", "N", "N", "N", "N", "N", "N", "N", "Ga", "Ga", "Ga", "Ga", "Ga", "Ga", "Ga", "N", "N", "N", "N", "Ga", "N", "N", "N", "Ga", "Ga", "Ga", "Ga", "Ga", "Ga", "Rh", "Pb", "Pb", "Rh", "Rh", "Pb", "Pb", "Pb", "Pb", "Rh", "Rh", "Pb", "Pb", "Pb", "Pb", "Rh", "Rh", "Pb", "Pb", "Pb", "Pb", "Rh", "Rh", "Pb", "Pb", "Pb", "Pb", "Rh", "Rh", "Pb", "Pb"], "cartesian_positions_angstrom": [[-8.805, 1.598, -15.542], [-3.153, 0.485, -15.457], [-2.687, 3.287, -15.233], [-7.893, -1.013, -15.2], [-5.591, 3.019, -14.857], [-11.234, -0.77, -14.618], [-6.096, 0.258, -13.0], [-9.315, 0.338, -12.982], [-0.412, 4.904, -12.848], [-3.145, -0.136, -12.849], [-8.468, 3.133, -12.807], [-3.118, 2.656, -12.536], [-9.557, 0.031, -10.8], [-3.177, -0.02, -10.678], [-0.021, 5.485, -10.654], [-6.353, 0.008, -10.695], [-4.684, 2.732, -10.67], [-1.665, 2.738, -10.65], [-7.958, 2.811, -10.632], [-0.01, 1.85, -10.187], [-4.761, -0.948, -10.088], [-6.321, 1.866, -10.115], [-7.973, -0.849, -10.069], [-9.569, 1.828, -10.062], [-1.628, 4.569, -10.004], [-3.181, 1.753, -9.889], [-11.149, -0.916, -8.16], [-7.97, -0.898, -8.109], [-4.78, -0.925, -8.1], [-6.366, 1.851, -8.13], [-9.558, 1.841, -8.105], [-1.597, 4.592, -8.056], [-3.183, 1.813, -7.985], [0.007, 0.015, -7.488], [-7.962, 2.771, -7.495], [-6.37, 0.012, -7.483], [-1.563, 2.747, -7.45], [-9.572, 0.0, -7.478], [-4.792, 2.766, -7.45], [-3.195, -0.036, -7.413], [-9.565, 0.001, -5.514], [-6.376, 0.004, -5.516], [-7.968, 2.765, -5.524], [-3.189, -0.012, -5.472], [-4.786, 2.762, -5.495], [0.006, 0.004, -5.519], [-1.583, 2.756, -5.495], [0.008, 1.838, -4.871], [-7.969, -0.919, -4.884], [-9.561, 1.844, -4.885], [-4.79, -0.922, -4.867], [-6.381, 1.841, -4.876], [-1.582, 4.599, -4.872], [-3.186, 1.84, -4.875], [0.0, 1.841, -2.917], [-7.971, -0.92, -2.917], [-9.565, 1.841, -2.917], [-4.783, -0.92, -2.917], [-6.377, 1.841, -2.917], [-1.594, 4.602, -2.917], [-3.188, 1.841, -2.917], [-9.565, 0.0, -2.277], [-6.377, 0.0, -2.277], [-7.971, 2.761, -2.277], [-3.188, 0.0, -2.277], [-4.783, 2.761, -2.277], [0.0, 0.0, -2.277], [-1.594, 2.761, -2.277], [-9.565, 0.0, -0.32], [-6.377, 0.0, -0.32], [-7.971, 2.761, -0.32], [-3.188, 0.0, -0.32], [-4.783, 2.761, -0.32], [0.0, 0.0, -0.32], [-1.594, 2.761, -0.32], [0.0, 1.841, 0.32], [-7.971, -0.92, 0.32], [-9.565, 1.841, 0.32], [-4.783, -0.92, 0.32], [-6.377, 1.841, 0.32], [-1.594, 4.602, 0.32], [-3.188, 1.841, 0.32], [0.0, 1.841, 2.277], [-7.971, -0.92, 2.277], [-9.565, 1.841, 2.277], [-4.783, -0.92, 2.277], [-6.377, 1.841, 2.277], [-1.594, 4.602, 2.277], [-3.188, 1.841, 2.277], [-9.565, 0.0, 2.917], [-6.377, 0.0, 2.917], [-7.971, 2.761, 2.917], [-3.188, 0.0, 2.917], [-4.783, 2.761, 2.917], [0.0, 0.0, 2.917], [-1.594, 2.761, 2.917], [-9.562, 0.004, 4.888], [-6.385, 0.006, 4.877], [-7.971, 2.767, 4.894], [-3.196, 0.002, 4.882], [-4.79, 2.765, 4.872], [0.007, 0.001, 4.877], [-1.593, 2.76, 4.867], [-0.001, 1.844, 5.496], [-7.967, -0.912, 5.525], [-9.563, 1.843, 5.52], [-4.8, -0.922, 5.503], [-6.374, 1.84, 5.514], [-1.591, 4.6, 5.481], [-3.194, 1.856, 5.495], [-0.009, 1.844, 7.456], [-6.365, 1.843, 7.478], [-1.589, 4.597, 7.431], [-4.813, -0.92, 7.463], [-3.195, 1.868, 7.45], [-7.961, -0.905, 7.506], [-9.567, 1.841, 7.506], [-3.195, 0.005, 7.986], [-7.94, 2.766, 8.094], [-9.586, -0.025, 8.102], [-0.032, 0.017, 8.081], [-1.594, 2.769, 8.103], [-4.788, 2.773, 8.135], [-6.363, 0.029, 8.166], [-3.188, 0.005, 9.902], [-1.593, 2.767, 10.056], [-0.036, 0.012, 10.059], [-7.963, 2.768, 10.072], [-9.586, 1.85, 10.399], [-4.787, 2.78, 10.105], [-9.606, -0.019, 10.104], [-6.355, 0.052, 10.162], [-3.181, 1.793, 10.619], [-7.957, -0.898, 10.679], [-1.65, 4.61, 10.704], [-4.712, -0.888, 10.731], [-0.078, 1.822, 10.92], [-6.374, 1.926, 10.991], [-3.043, -0.017, 12.643], [-3.331, 2.767, 13.268], [-8.821, -1.402, 13.264], [-0.452, 1.485, 13.396], [-6.415, 2.654, 13.452], [-0.349, 4.227, 13.505], [-5.702, 0.006, 13.586], [-8.331, 1.514, 15.147], [-2.64, 0.2, 15.359], [-1.899, 2.962, 15.735], [-7.356, -1.124, 15.681], [-4.957, 2.972, 15.999], [-10.549, -1.109, 16.012], [-0.159, 4.483, 17.475], [-5.729, 0.335, 17.433], [-3.24, 4.445, 17.847], [-8.815, 0.323, 17.759], [-2.474, 1.722, 18.281], [-8.055, 3.089, 18.137], [-10.742, -0.975, 19.674], [-5.194, 3.199, 19.685], [-4.434, 0.462, 20.008], [-9.939, 1.79, 20.043], [-1.87, 4.478, 20.365], [-7.389, 0.454, 20.344], [-2.712, 1.818, 21.935], [-8.254, 3.297, 21.772], [-5.659, 1.891, 22.286], [-0.214, 0.381, 22.133], [-4.951, -0.822, 22.622], [-10.414, 0.499, 22.597]]}}, {"contact_face": "(112)", "contact_strains_percent": [0.6, -1.2], "area_angstrom2": 52.8, "formula": "Ga54N54Pb23Rh11", "electron_barrier_eV": 0.77, "hole_barrier_eV": 2.39, "interface_energy_J_per_m2": 1.65, "rough_electron_barrier_at_the_opposite_face_eV": 1.84, "k_mesh": [6, 4, 1], "largest_force_eV_per_angstrom": 0.046, "relaxation_settled": true, "thickest_mixed_layer_angstrom": 0.0, "contact_atoms": 34, "contact_atoms_over_3.6_angstrom_from_the_semiconductors": 24, "structure_from_the_learned_potential": {"lattice_angstrom": [[0.0, 5.523, 0.0], [-9.565, 0.0, 0.0], [3.803, 2.256, 38.59]], "species": ["Rh", "Pb", "Pb", "Rh", "Pb", "Pb", "Pb", "Rh", "Pb", "N", "N", "N", "N", "N", "N", "Ga", "Ga", "Ga", "Ga", "Ga", "Ga", "N", "N", "N", "N", "N", "N", "Ga", "Ga", "Ga", "Ga", "Ga", "Ga", "N", "N", "N", "N", "N", "N", "Ga", "Ga", "Ga", "Ga", "Ga", "Ga", "N", "N", "N", "N", "N", "N", "Ga", "Ga", "Ga", "Ga", "Ga", "Ga", "N", "N", "N", "N", "N", "N", "Ga", "Ga", "Ga", "Ga", "Ga", "Ga", "N", "N", "N", "N", "N", "N", "Ga", "Ga", "Ga", "Ga", "Ga", "Ga", "N", "N", "N", "N", "N", "N", "Ga", "Ga", "Ga", "Ga", "Ga", "Ga", "N", "N", "N", "N", "N", "N", "Ga", "Ga", "Ga", "Ga", "Ga", "Ga", "N", "Ga", "N", "N", "N", "N", "N", "Ga", "Ga", "Ga", "Ga", "Ga", "Pb", "Rh", "Pb", "Pb", "Rh", "Pb", "Pb", "Pb", "Rh", "Rh", "Pb", "Pb", "Pb", "Rh", "Pb", "Rh", "Pb", "Pb", "Pb", "Rh", "Pb", "Rh", "Pb", "Pb", "Pb"], "cartesian_positions_angstrom": [[-8.754, 4.512, -15.301], [-7.85, 1.847, -15.313], [-4.691, 1.68, -15.143], [-4.148, 4.465, -15.068], [-1.389, 2.843, -12.99], [-2.819, 0.067, -12.908], [-5.736, 3.839, -12.754], [-8.246, 2.869, -12.834], [-8.729, 0.102, -12.745], [-4.815, 2.813, -10.744], [-8.0, 2.743, -10.722], [-6.358, 5.452, -10.734], [-1.597, 2.778, -10.642], [-3.18, 0.015, -10.639], [-9.53, 5.522, -10.596], [-6.375, 1.791, -10.17], [-3.224, 1.89, -10.106], [-0.008, 1.852, -10.028], [-1.574, 4.609, -10.029], [-4.774, 4.615, -10.004], [-7.919, 4.559, -10.004], [-6.38, 1.83, -8.151], [-3.2, 1.852, -8.121], [-1.589, 4.61, -8.077], [-4.773, 4.607, -8.066], [-9.565, 1.845, -8.072], [-7.958, 4.588, -8.062], [-4.796, 2.753, -7.478], [-6.37, 0.012, -7.46], [-1.604, 2.763, -7.465], [-3.181, 0.018, -7.461], [-9.556, 5.522, -7.454], [-7.956, 2.745, -7.458], [-6.375, 0.004, -5.503], [-7.967, 2.756, -5.502], [-3.185, 0.005, -5.504], [-4.786, 2.759, -5.514], [0.003, -0.002, -5.5], [-1.597, 2.761, -5.506], [-7.967, 4.601, -4.872], [-0.0, 1.841, -4.872], [-4.78, 4.602, -4.877], [-6.374, 1.841, -4.866], [-1.593, 4.603, -4.872], [-3.19, 1.844, -4.871], [-7.971, 4.602, -2.917], [0.0, 1.841, -2.917], [-4.783, 4.602, -2.917], [-6.377, 1.841, -2.917], [-1.594, 4.602, -2.917], [-3.188, 1.841, -2.917], [-6.377, 0.0, -2.277], [-7.971, 2.761, -2.277], [-3.188, 0.0, -2.277], [-4.783, 2.761, -2.277], [0.0, 0.0, -2.277], [-1.594, 2.761, -2.277], [-6.377, 0.0, -0.32], [-7.971, 2.761, -0.32], [-3.188, 0.0, -0.32], [-4.783, 2.761, -0.32], [0.0, 0.0, -0.32], [-1.594, 2.761, -0.32], [-7.971, 4.602, 0.32], [0.0, 1.841, 0.32], [-4.783, 4.602, 0.32], [-6.377, 1.841, 0.32], [-1.594, 4.602, 0.32], [-3.188, 1.841, 0.32], [-7.971, 4.602, 2.277], [0.0, 1.841, 2.277], [-4.783, 4.602, 2.277], [-6.377, 1.841, 2.277], [-1.594, 4.602, 2.277], [-3.188, 1.841, 2.277], [-6.377, 0.0, 2.917], [-7.971, 2.761, 2.917], [-3.188, 0.0, 2.917], [-4.783, 2.761, 2.917], [0.0, 0.0, 2.917], [-1.594, 2.761, 2.917], [-6.385, -0.005, 4.877], [-7.983, 2.759, 4.878], [-3.178, -0.003, 4.879], [-4.78, 2.76, 4.877], [-0.006, 0.0, 4.89], [-1.592, 2.764, 4.876], [-7.98, 4.596, 5.509], [-0.01, 1.842, 5.516], [-4.778, 4.609, 5.483], [-6.385, 1.843, 5.48], [-1.592, 4.592, 5.525], [-3.177, 1.841, 5.493], [-6.387, 1.846, 7.436], [-3.173, 1.844, 7.452], [-4.774, 4.619, 7.447], [-0.023, 1.842, 7.489], [-1.596, 4.58, 7.511], [-7.981, 4.59, 7.49], [-6.376, 0.014, 8.03], [-4.778, 2.761, 8.015], [-3.182, 0.022, 8.075], [-0.01, 0.013, 8.1], [-7.981, 2.728, 8.105], [-1.609, 2.736, 8.18], [-4.778, 2.794, 9.936], [-7.965, 4.584, 10.503], [-6.372, 0.014, 10.022], [-3.18, 0.038, 10.066], [-0.001, 0.01, 10.092], [-7.963, 2.7, 10.071], [-1.645, 2.722, 10.192], [-4.778, 4.604, 10.512], [-1.605, 4.598, 10.619], [-6.262, 1.833, 10.723], [-3.318, 1.861, 10.886], [-0.017, 1.833, 10.989], [-7.327, 3.334, 12.929], [-4.902, 1.891, 13.051], [-4.106, 4.712, 13.298], [-0.891, 4.684, 13.392], [-9.542, 1.877, 13.541], [-7.226, 0.508, 14.245], [-2.558, 1.828, 14.662], [-5.674, 3.15, 15.866], [-4.87, 0.394, 15.833], [-0.22, 0.299, 15.947], [-8.948, 3.108, 16.004], [-2.542, 4.429, 16.634], [-7.302, 0.261, 17.57], [-4.902, 4.382, 18.4], [-4.064, 1.596, 18.354], [-0.093, 4.322, 18.494], [-0.942, 1.531, 18.461], [-7.278, 2.892, 19.251], [-2.488, 4.258, 20.081], [-0.093, 2.74, 20.957], [-8.878, -0.007, 21.067], [-4.852, 2.815, 20.86], [-5.752, 0.041, 20.893], [-2.548, 1.374, 21.869], [-7.27, 2.603, 22.614]]}, "structure_relaxed_in_r2scan": {"lattice_angstrom": [[0.0, 5.523, 0.0], [-9.565, 0.0, 0.0], [3.655, 2.336, 38.672]], "species": ["Rh", "Pb", "Pb", "Rh", "Pb", "Pb", "Pb", "Rh", "Pb", "N", "N", "N", "N", "N", "N", "Ga", "Ga", "Ga", "Ga", "Ga", "Ga", "N", "N", "N", "N", "N", "N", "Ga", "Ga", "Ga", "Ga", "Ga", "Ga", "N", "N", "N", "N", "N", "N", "Ga", "Ga", "Ga", "Ga", "Ga", "Ga", "N", "N", "N", "N", "N", "N", "Ga", "Ga", "Ga", "Ga", "Ga", "Ga", "N", "N", "N", "N", "N", "N", "Ga", "Ga", "Ga", "Ga", "Ga", "Ga", "N", "N", "N", "N", "N", "N", "Ga", "Ga", "Ga", "Ga", "Ga", "Ga", "N", "N", "N", "N", "N", "N", "Ga", "Ga", "Ga", "Ga", "Ga", "Ga", "N", "N", "N", "N", "N", "N", "Ga", "Ga", "Ga", "Ga", "Ga", "Ga", "N", "Ga", "N", "N", "N", "N", "N", "Ga", "Ga", "Ga", "Ga", "Ga", "Pb", "Rh", "Pb", "Pb", "Rh", "Pb", "Pb", "Pb", "Rh", "Rh", "Pb", "Pb", "Pb", "Rh", "Pb", "Rh", "Pb", "Pb", "Pb", "Rh", "Pb", "Rh", "Pb", "Pb", "Pb"], "cartesian_positions_angstrom": [[-8.484, 4.465, -15.355], [-7.865, 1.728, -15.345], [-4.684, 1.467, -15.27], [-3.94, 4.283, -15.075], [-1.249, 2.836, -12.958], [-2.834, 0.098, -12.934], [-5.5, 3.426, -12.892], [-8.116, 2.81, -12.859], [-8.217, 0.064, -12.597], [-4.823, 2.795, -10.726], [-8.005, 2.77, -10.694], [-6.455, 5.504, -10.71], [-1.597, 2.779, -10.662], [-3.205, 0.02, -10.683], [-9.52, 5.525, -10.631], [-6.409, 1.821, -10.114], [-3.219, 1.892, -10.109], [-0.006, 1.843, -10.039], [-1.574, 4.621, -10.066], [-4.832, 4.637, -10.078], [-7.967, 4.552, -9.931], [-6.39, 1.845, -8.119], [-3.206, 1.858, -8.13], [-1.602, 4.618, -8.103], [-4.793, 4.619, -8.114], [-9.574, 1.848, -8.075], [-7.976, 4.592, -8.013], [-4.799, 2.771, -7.488], [-6.375, 0.016, -7.455], [-1.611, 2.771, -7.477], [-3.199, 0.018, -7.485], [-9.581, 5.53, -7.446], [-7.974, 2.744, -7.435], [-6.377, 0.006, -5.5], [-7.974, 2.756, -5.486], [-3.194, 0.007, -5.52], [-4.788, 2.767, -5.52], [-0.009, 0.003, -5.494], [-1.604, 2.766, -5.513], [-7.974, 4.606, -4.875], [-0.01, 1.845, -4.871], [-4.783, 4.606, -4.878], [-6.375, 1.845, -4.869], [-1.604, 4.606, -4.876], [-3.196, 1.846, -4.88], [-7.971, 4.602, -2.917], [0.0, 1.841, -2.917], [-4.783, 4.602, -2.917], [-6.377, 1.841, -2.917], [-1.594, 4.602, -2.917], [-3.188, 1.841, -2.917], [-6.377, 0.0, -2.277], [-7.971, 2.761, -2.277], [-3.188, 0.0, -2.277], [-4.783, 2.761, -2.277], [0.0, 0.0, -2.277], [-1.594, 2.761, -2.277], [-6.377, 0.0, -0.32], [-7.971, 2.761, -0.32], [-3.188, 0.0, -0.32], [-4.783, 2.761, -0.32], [0.0, 0.0, -0.32], [-1.594, 2.761, -0.32], [-7.971, 4.602, 0.32], [0.0, 1.841, 0.32], [-4.783, 4.602, 0.32], [-6.377, 1.841, 0.32], [-1.594, 4.602, 0.32], [-3.188, 1.841, 0.32], [-7.971, 4.602, 2.277], [0.0, 1.841, 2.277], [-4.783, 4.602, 2.277], [-6.377, 1.841, 2.277], [-1.594, 4.602, 2.277], [-3.188, 1.841, 2.277], [-6.377, 0.0, 2.917], [-7.971, 2.761, 2.917], [-3.188, 0.0, 2.917], [-4.783, 2.761, 2.917], [0.0, 0.0, 2.917], [-1.594, 2.761, 2.917], [-6.384, -0.006, 4.872], [-7.983, 2.76, 4.875], [-3.179, -0.003, 4.874], [-4.781, 2.76, 4.874], [-0.005, -0.002, 4.886], [-1.592, 2.764, 4.872], [-7.978, 4.596, 5.513], [-0.01, 1.84, 5.517], [-4.78, 4.61, 5.488], [-6.386, 1.841, 5.485], [-1.593, 4.592, 5.527], [-3.178, 1.84, 5.496], [-6.389, 1.84, 7.432], [-3.174, 1.839, 7.448], [-4.776, 4.621, 7.441], [-0.022, 1.84, 7.479], [-1.594, 4.581, 7.503], [-7.978, 4.589, 7.483], [-6.376, 0.008, 8.056], [-4.78, 2.761, 8.02], [-3.184, 0.016, 8.092], [-0.004, 0.009, 8.108], [-7.981, 2.727, 8.112], [-1.609, 2.734, 8.177], [-4.776, 2.79, 9.927], [-7.962, 4.577, 10.549], [-6.371, 0.012, 10.034], [-3.181, 0.034, 10.071], [0.004, 0.011, 10.084], [-7.97, 2.695, 10.067], [-1.638, 2.722, 10.174], [-4.779, 4.591, 10.578], [-1.603, 4.595, 10.614], [-6.261, 1.836, 10.736], [-3.311, 1.865, 10.89], [-0.015, 1.838, 10.974], [-7.253, 3.328, 12.961], [-4.75, 1.95, 13.008], [-4.17, 4.818, 13.326], [-0.775, 4.759, 13.361], [-9.569, 1.901, 13.519], [-7.259, 0.526, 14.391], [-2.518, 1.923, 14.693], [-5.635, 3.153, 15.94], [-4.936, 0.402, 15.971], [-0.184, 0.305, 16.022], [-8.93, 3.13, 16.017], [-2.561, 4.488, 16.648], [-7.322, 0.256, 17.668], [-4.934, 4.359, 18.47], [-4.075, 1.581, 18.421], [-0.111, 4.31, 18.556], [-0.915, 1.547, 18.493], [-7.274, 2.883, 19.3], [-2.509, 4.222, 20.066], [0.078, 2.706, 21.059], [-8.898, -0.073, 21.103], [-4.906, 2.803, 20.89], [-5.767, 0.027, 20.935], [-2.496, 1.33, 21.84], [-7.266, 2.427, 22.741]]}}, {"contact_face": "(110)", "contact_strains_percent": [0.6, -6.1], "area_angstrom2": 26.4, "formula": "Ga27N27Pb12Rh4", "electron_barrier_eV": 0.22, "hole_barrier_eV": 2.93, "interface_energy_J_per_m2": 1.59, "rough_electron_barrier_at_the_opposite_face_eV": 3.0, "k_mesh": [6, 6, 1], "largest_force_eV_per_angstrom": 0.046, "relaxation_settled": true, "thickest_mixed_layer_angstrom": 0.0, "contact_atoms": 16, "contact_atoms_over_3.6_angstrom_from_the_semiconductors": 11, "structure_from_the_learned_potential": {"lattice_angstrom": [[0.0, 5.523, 0.0], [-4.783, -2.761, 0.0], [0.041, -1.232, 39.004]], "species": ["Pb", "Pb", "Pb", "Pb", "Pb", "N", "N", "N", "Ga", "Ga", "Ga", "N", "N", "N", "Ga", "Ga", "Ga", "N", "N", "N", "Ga", "Ga", "Ga", "N", "N", "N", "Ga", "Ga", "Ga", "N", "N", "N", "Ga", "Ga", "Ga", "N", "N", "N", "Ga", "Ga", "Ga", "N", "N", "N", "Ga", "Ga", "Ga", "N", "N", "N", "Ga", "Ga", "Ga", "Ga", "N", "N", "N", "Ga", "Ga", "Pb", "Pb", "Pb", "Rh", "Rh", "Pb", "Pb", "Pb", "Pb", "Rh", "Rh"], "cartesian_positions_angstrom": [[-4.82, 0.297, -17.501], [-3.23, 3.064, -16.198], [-1.629, 0.302, -16.202], [-1.582, 2.755, -12.897], [-3.197, -0.009, -12.899], [-1.593, 2.76, -10.642], [-3.185, -0.001, -10.642], [0.002, -0.0, -10.68], [-3.231, 1.866, -10.067], [-1.547, -0.895, -10.067], [0.003, 1.788, -10.065], [-1.597, -0.923, -8.083], [-3.182, 1.838, -8.083], [-4.781, -0.915, -8.082], [-4.781, -2.761, -7.478], [-1.593, 2.762, -7.473], [-3.186, 0.001, -7.473], [-3.188, 0.0, -5.5], [0.001, -0.001, -5.502], [-1.593, 2.762, -5.5], [0.001, 1.84, -4.88], [-1.593, -0.92, -4.88], [-3.187, 1.841, -4.879], [0.0, 1.841, -2.917], [-1.594, -0.92, -2.917], [-3.188, 1.841, -2.917], [-3.188, 0.0, -2.277], [0.0, 0.0, -2.277], [-1.594, 2.761, -2.277], [-3.188, 0.0, -0.32], [0.0, 0.0, -0.32], [-1.594, 2.761, -0.32], [0.0, 1.841, 0.32], [-1.594, -0.92, 0.32], [-3.188, 1.841, 0.32], [0.0, 1.841, 2.277], [-1.594, -0.92, 2.277], [-3.188, 1.841, 2.277], [-3.188, 0.0, 2.917], [0.0, 0.0, 2.917], [-1.594, 2.761, 2.917], [-3.188, 0.0, 4.886], [-0.001, -0.002, 4.885], [-1.598, 2.761, 4.886], [-0.001, 1.84, 5.487], [-1.594, -0.92, 5.501], [-3.19, 1.841, 5.501], [-3.192, 1.841, 7.486], [-1.597, -0.921, 7.486], [-0.003, 1.837, 7.458], [-1.584, 2.754, 8.073], [-3.205, -0.007, 8.072], [-0.003, 5.535, 8.081], [-0.004, 1.837, 10.804], [-1.571, 2.747, 10.062], [-3.22, -0.014, 10.061], [-0.005, 5.543, 10.077], [-1.61, -0.923, 10.615], [-3.183, 1.838, 10.616], [-1.543, 4.588, 13.339], [-3.223, 1.827, 13.34], [-4.776, -0.933, 14.292], [-2.392, 3.215, 15.6], [-2.38, 0.454, 15.599], [-4.777, 1.828, 16.433], [-1.521, 1.83, 17.971], [-3.242, -0.931, 17.974], [-4.774, 1.829, 19.674], [-2.386, 0.449, 20.332], [-2.384, 3.21, 20.329]]}, "structure_relaxed_in_r2scan": {"lattice_angstrom": [[0.0, 5.523, 0.0], [-4.783, -2.761, 0.0], [0.051, -1.223, 39.057]], "species": ["Pb", "Pb", "Pb", "Pb", "Pb", "N", "N", "N", "Ga", "Ga", "Ga", "N", "N", "N", "Ga", "Ga", "Ga", "N", "N", "N", "Ga", "Ga", "Ga", "N", "N", "N", "Ga", "Ga", "Ga", "N", "N", "N", "Ga", "Ga", "Ga", "N", "N", "N", "Ga", "Ga", "Ga", "N", "N", "N", "Ga", "Ga", "Ga", "N", "N", "N", "Ga", "Ga", "Ga", "Ga", "N", "N", "N", "Ga", "Ga", "Pb", "Pb", "Pb", "Rh", "Rh", "Pb", "Pb", "Pb", "Pb", "Rh", "Rh"], "cartesian_positions_angstrom": [[-4.824, 0.273, -17.572], [-3.228, 3.05, -16.249], [-1.63, 0.259, -16.257], [-1.569, 2.792, -12.878], [-3.206, 0.005, -12.877], [-1.593, 2.765, -10.646], [-3.187, 0.002, -10.644], [0.0, 0.002, -10.679], [-3.231, 1.87, -10.056], [-1.549, -0.891, -10.053], [0.0, 1.792, -10.054], [-1.596, -0.922, -8.08], [-3.182, 1.84, -8.082], [-4.78, -0.914, -8.081], [-4.78, -2.76, -7.469], [-1.592, 2.762, -7.465], [-3.186, 0.002, -7.465], [-3.186, 0.0, -5.497], [0.001, 0.001, -5.5], [-1.593, 2.761, -5.498], [0.002, 1.841, -4.881], [-1.592, -0.92, -4.881], [-3.188, 1.841, -4.881], [0.0, 1.841, -2.917], [-1.594, -0.92, -2.917], [-3.188, 1.841, -2.917], [-3.188, 0.0, -2.277], [0.0, 0.0, -2.277], [-1.594, 2.761, -2.277], [-3.188, 0.0, -0.32], [0.0, 0.0, -0.32], [-1.594, 2.761, -0.32], [0.0, 1.841, 0.32], [-1.594, -0.92, 0.32], [-3.188, 1.841, 0.32], [0.0, 1.841, 2.277], [-1.594, -0.92, 2.277], [-3.188, 1.841, 2.277], [-3.188, 0.0, 2.917], [0.0, 0.0, 2.917], [-1.594, 2.761, 2.917], [-3.188, 0.004, 4.886], [-0.001, -0.0, 4.884], [-1.596, 2.765, 4.886], [-0.0, 1.842, 5.492], [-1.595, -0.917, 5.504], [-3.19, 1.844, 5.504], [-3.191, 1.848, 7.478], [-1.594, -0.913, 7.478], [-0.001, 1.843, 7.455], [-1.583, 2.761, 8.082], [-3.202, -0.0, 8.082], [-0.001, 5.54, 8.093], [-0.002, 1.846, 10.82], [-1.575, 2.759, 10.05], [-3.211, -0.002, 10.051], [-0.002, 5.542, 10.075], [-1.608, -0.917, 10.64], [-3.178, 1.845, 10.64], [-1.55, 4.568, 13.345], [-3.227, 1.823, 13.344], [-4.781, -0.951, 14.383], [-2.352, 3.179, 15.606], [-2.422, 0.418, 15.572], [-4.779, 1.825, 16.45], [-1.53, 1.802, 17.974], [-3.241, -0.945, 17.974], [-4.777, 1.809, 19.696], [-2.379, 0.433, 20.343], [-2.391, 3.194, 20.283]]}}], "notes_on_the_results": {"notes": ["at electron barriers under 0.29 eV the Fermi level is inside r²SCAN's own conduction band, whose electrons may hold the barrier up", "the search could add or remove atoms at the chemical potentials given, as if from a reservoir, and the interface energy includes what that gained; had the two crystals been their only source, with pure elements left over, the same cells would give 1.63 J/m², or less if those elements reacted in turn"]}, "run_times": ["structure search with the learned potential PET-MAD, 4 runs (70 to 169 atoms): 307 to 582 s each on 16 vCPUs (AMD EPYC, Intel Xeon).", "r²SCAN relaxation in our DFT code, 3 runs (70 to 169 atoms): 95 to 387 s each on 16 vCPUs (AMD EPYC, Intel Xeon).", "r²SCAN single point in our DFT code (169 atoms): 1,265 s on 16 vCPUs (AMD EPYC).", "r²SCAN single point in our DFT code, 2 runs (70 to 142 atoms): 102 to 268 s each on 16 vCPUs (AMD EPYC, Intel Xeon)."]}